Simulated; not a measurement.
{"formula": "TiPtGa", "space_group": "P6_3/mmc", "property": "surface energy and work function", "of": {"face": "(1 0 -1 2)", "termination": "PtGa, with 2 Ti at 0.37 Å beneath it as cut"}, "method": {"name": "r²SCAN on a slab", "program": "dft", "known_error": "In our r²SCAN tests on four faces of Fe and Ni, work functions were 0.25 to 1.0 eV too low, and Fe's mean surface energy matched measurement; other magnets' are untested."}, "notes": ["Those differ slightly, which adds to the error of any difference between the runs, and can by itself fail a check.", "The surface stress is rough: in our test on one face of a metal, it went from 0.8 to 1.9 N/m with the mesh and the thickness.", "The moments are sizes, for each element's outermost atoms, however deep those lie. Each is within a sphere whose radius is about 0.4 of its atom's shortest bond, so a change in that bond at the face changes the value by that alone.", "The cut breaks 14.6 Pt–Ga (2.52 to 2.78 Å), 14.6 Ti–Ga (2.87 to 2.89 Å), 14.6 Ti–Pt (2.87 to 2.89 Å) and 4.9 Ti–Ti (2.73 to 2.82 Å) bonds per nm², for the two new faces together.", "The slab is bare and stoichiometric. A learned potential (PET-OMat) chose its cut and starting positions, from which r²SCAN relaxed it. A reconstruction may have been missed, and no other thickness was tried.", "The values leave out spin–orbit coupling.", "The remaining notes are on the crystal's structure and ground state.", "A real form can lie above another if it is made at high pressure or temperature. DFT can also misrank two forms, as r²SCAN puts rutile above anatase, and hcp Co above bcc."], "caution": "Some of these results are doubtful; see the notes after them.", "values": {"surface_energy_J_per_m2": 1.6, "work_function_eV": 4.38, "tensile_surface_stress_averaged_over_directions_N_per_m": 2.1, "outer_atoms_move_out_from_slab_middle_A": {"Pt": -0.31, "Ga": -0.01}, "moment_within_spheres_of_topmost_atoms_μB": {"Ti": 0.65}, "their_moment_within_spheres_in_the_crystal_μB": {"Ti": 0.42}}, "structure": {"cell": {"a": 4.365, "c": 5.558}, "sites": [["Ti", "2a", 0, 0, 0], ["Pt", "2c", "1/3", "2/3", 0.25], ["Ga", "2d", "1/3", "2/3", 0.75]], "relaxed_in": "r²SCAN", "starting_structure": "a calculated one from the Materials Project", "slab": {"atoms": 60, "thickness_A": 11.2, "surface_cell": {"a": 4.36, "b": 18.77, "gamma": 90.0}}}, "ground_state": {"method": "r²SCAN", "program": "dft", "energy_above_hull_meV_per_atom": 17, "magnetic_order": "antiferromagnetic"}, "notes_on_the_results": {"notes": ["The final run leaves forces of up to 0.49 eV/Å, so the slab isn't fully relaxed.", "The slab was started in the crystal's magnetic order, and no other was tried, but the spins of some Ti atoms near a face turned over.", "The remaining notes are on the crystal's structure and ground state.", "The crystal lies 17 meV per atom above another structure of this formula, one built by analogy with a form of HfPtGa, in space group P-62c.", "DFT often gives a metal weak moments that the real one lacks, so this one's may not be real.", "In its magnetic order, a distortion shifts atoms by up to 0.02 Å, which is averaged out in the structure that is given."]}, "run_times": {"this_property": ["The learned potential PET-OMat, first guess at the structure, which DFT may not use (12 atoms): 8 s on 4 vCPUs (AMD EPYC).", "The learned potential PET-OMat, screening and relaxations of candidate slabs, 3 runs (at most 96 atoms): from 31 s (1 face) to 4.1 min (12 faces) on 16 vCPUs, summing to 5.2 min.", "r²SCAN relaxation in a fixed cell, 2 runs (spin-polarised, cell with vacuum, 5 steps): 25 s (12 atoms, 81 k-points) and 2.3 min (36 atoms, 36 k-points) on 16 vCPUs (AMD EPYC).", "r²SCAN single point, 8 runs (spin-polarised): from 26 s (12 atoms, 169 k-points, cell with vacuum) to 6.6 min (60 atoms, 39 k-points, cell with vacuum) on 16 vCPUs (AMD EPYC), summing to 20 min.", "r²SCAN relaxation in a fixed cell, 2 runs (spin-polarised, cell with vacuum, 5 steps): 8.4 min (24 atoms, 45 k-points) and 2.2 h (60 atoms, 18 k-points) on 16 vCPUs (AMD EPYC).", "Together these used 45 vCPU-hours.", "These runs were for 4 cuts of its faces together."]}}